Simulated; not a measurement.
{"material": "amorphous Bi₆₀Ba₄₀ oxide", "family": "optical oxide films and glasses", "design": {"base": "Bi", "second": "Ba", "second_percent": 40, "third": null, "third_percent": 0, "fourth": null, "fourth_percent": 0}, "nominal_atomic_percent": {"Ba": 17.39, "Bi": 26.09, "O": 56.52}, "method": "One cell of this glass, which learned potentials quenched from the melt and DFT then relaxed. One cell's values scatter about the glass's. Springs kept the hot anions from pairing. So fast a quench leaves more disorder than a real glass has, and the composition may really crystallise or unmix. VASP then calculated the cells in r²SCAN+rVV10 at one k-point, without spin. A cell counts as relaxed if no force is over 0.15 eV/Å. A learned potential proposes how the ions follow a strain or a field, and directions in which it slides are pinned. That can leave one cell's modulus a fifth too high. The moduli are Voigt's averages, an upper bound. Neighbours are counted within 1.32 times the cation's usual distance to its three nearest anions, and their means are over the cations. The mean bond length averages each kind of bond's median. The formation energy is from the elements' crystals and molecules, whose runs had their own cutoff and k-meshes, with no correction. The electrons' responses are plain r²SCAN's. The spectrum is of independent electrons on a finer mesh, with the empty bands raised by HSE06's shift. Tauc's line is fitted where α is 30,000 to 200,000 per cm, and no gap is given where it ends well below the cells' lowest transitions. The index is at 633 nm, from ε∞ in a finite field, with that spectrum's dispersion.", "check_against_measurements": {"summary": "Against measurements on dense films and bulk glasses of oxides and oxynitrides, this method's mean error, and its root-mean-square error in a change, were: density 1% low and 5% (45 cases); Young's modulus 18% low and 21% (29 cases); index 1% high and 3% (34 cases); dielectric constant κ 3% low and 37% (76 cases); Tauc gap 13% low and 23% (31 cases, and 1 with no value). Over amorphous materials of all sorts, they were 1% high and 2% for 50 bond lengths, and 1% high and 13% for 53 coordination numbers. No formation energy or thermal conductivity was compared.", "properties": {"density": {"bar": "met", "least_change_taken_as_resolved": "12%"}, "Young's modulus": {"bar": "missed, with an error in a change of 21% (23% among films), against a bar of 11% and 64% for predicting no change", "least_change_taken_as_resolved": "26%"}, "refractive index": {"bar": "missed, with an error in a change of 4.1% among films, against a bar of 3.5% and 19% for predicting no change", "least_change_taken_as_resolved": "7%"}, "dielectric constant κ": {"bar": "missed, with an error in a change of 37% (45% among films), against a bar of 15% and 90% for predicting no change", "least_change_taken_as_resolved": "57%"}, "Tauc gap": {"bar": "missed, with an error in a change of 23%, against a bar of 9% and 39% for predicting no change", "least_change_taken_as_resolved": "26%"}, "mean bond length": {"bar": "missed, with an error in a change of 2.7% among films, against a bar of 2% and 22% for predicting no change", "least_change_taken_as_resolved": "4%"}, "mean coordination number": {"bar": "missed, with an error in a change of 13% (15% among films), against a bar of 10% and 69% for predicting no change", "least_change_taken_as_resolved": "17%"}}}, "atoms_in_the_cell": {"Ba": 18, "Bi": 26, "O": 57}, "density_g_per_cm3": 6.732, "youngs_modulus_gpa": 31.444, "mean_coordination": 5.045, "mean_bond_length_angstrom": 2.463, "formation_energy_ev_per_atom": -1.886, "bulk_modulus_gpa": 28.345, "shear_modulus_gpa": 11.955, "failures": [], "structure_from_the_learned_potential": {"cubic_cell_side_angstrom": 13.231, "positions_angstrom": {"Ba": [[10.238, 3.315, 3.473], [1.553, 10.736, 4.356], [10.535, 9.476, 10.274], [8.528, 3.0, 10.674], [0.281, 12.257, 10.925], [9.972, 6.086, 13.033], [7.294, 1.251, 5.688], [6.016, 3.97, 8.183], [6.417, 4.67, 3.56], [0.529, 12.295, 1.367], [9.216, 12.49, 13.209], [2.628, 0.809, 7.766], [11.863, 8.01, 6.821], [1.866, 4.239, 9.526], [4.427, 8.552, 2.85], [0.282, 6.507, 2.717], [10.437, 12.287, 3.879], [8.52, 9.815, 6.929]], "Bi": [[12.401, 2.3, 10.004], [11.372, 9.568, 1.587], [6.852, 10.367, 11.077], [12.735, 3.394, 0.528], [9.265, 7.436, 3.614], [6.119, 0.089, 9.349], [3.81, 0.579, 3.202], [6.945, 11.455, 3.432], [10.429, 2.155, 7.039], [7.619, 8.802, 0.963], [0.039, 4.646, 6.152], [3.413, 1.013, 11.708], [6.333, 5.363, 12.587], [9.62, 12.805, 9.681], [11.542, 5.573, 9.706], [5.016, 11.168, 6.579], [3.489, 3.677, 5.614], [12.295, 11.969, 7.263], [3.956, 11.272, 0.309], [8.089, 6.915, 9.622], [0.364, 8.581, 11.737], [0.584, 1.736, 3.819], [6.793, 1.345, 1.924], [9.33, 5.443, 6.585], [1.741, 10.067, 8.191], [2.801, 4.334, 2.034]], "O": [[7.938, 11.682, 5.222], [9.985, 1.244, 5.184], [10.865, 10.566, 7.725], [4.08, 13.098, 10.059], [13.053, 9.46, 2.775], [8.663, 3.382, 6.933], [3.43, 3.462, 7.707], [4.677, 12.96, 1.236], [6.503, 5.238, 10.537], [11.216, 11.627, 1.425], [0.346, 2.615, 8.328], [3.058, 6.368, 2.579], [0.9, 11.956, 8.499], [0.203, 12.776, 3.9], [11.333, 3.853, 5.887], [10.827, 3.548, 9.201], [9.892, 9.595, 3.188], [7.79, 2.635, 3.192], [12.688, 6.314, 5.063], [7.957, 4.228, 13.039], [9.408, 7.873, 5.598], [5.157, 13.206, 6.885], [8.494, 10.064, 12.343], [12.832, 4.261, 10.938], [7.475, 7.162, 12.84], [2.793, 10.65, 1.893], [6.117, 0.167, 3.613], [0.342, 9.978, 6.683], [12.875, 10.306, 12.607], [1.166, 4.679, 0.725], [11.526, 4.821, 1.401], [9.995, 0.875, 11.261], [2.868, 1.734, 5.206], [4.892, 10.758, 4.545], [12.375, 2.051, 2.196], [7.962, 10.041, 9.397], [1.365, 4.089, 3.506], [1.809, 1.663, 10.609], [5.674, 9.453, 0.857], [4.865, 2.312, 2.618], [6.16, 2.045, 9.877], [11.776, 7.597, 11.684], [2.343, 12.592, 12.53], [11.673, 13.078, 9.019], [5.571, 3.491, 5.631], [9.413, 5.545, 10.58], [7.58, 6.017, 7.778], [9.928, 7.64, 8.673], [1.937, 1.351, 2.252], [0.128, 9.558, 9.878], [7.19, 7.649, 2.996], [8.346, 12.83, 2.3], [8.658, 5.346, 4.583], [8.684, 0.89, 8.418], [7.194, 12.451, 11.185], [13.096, 5.75, 7.969], [2.933, 11.223, 6.713]]}}, "structure_relaxed_by_dft": {"cubic_cell_side_angstrom": 12.956, "positions_angstrom": {"Ba": [[10.074, 3.247, 3.47], [1.638, 10.425, 4.244], [10.338, 9.272, 10.148], [8.105, 2.85, 10.411], [0.25, 11.862, 10.756], [9.639, 5.736, 12.808], [7.136, 1.371, 5.486], [5.739, 4.042, 7.911], [6.239, 4.747, 3.351], [0.563, 12.104, 1.34], [9.137, 12.416, 0.057], [2.568, 0.94, 7.611], [11.803, 7.796, 6.81], [1.793, 4.261, 9.531], [4.443, 8.243, 2.758], [0.365, 6.253, 2.682], [10.345, 12.028, 3.821], [8.384, 9.534, 6.827]], "Bi": [[12.078, 2.133, 9.949], [11.154, 9.304, 1.469], [6.718, 10.346, 10.951], [12.529, 3.355, 0.406], [9.167, 7.285, 3.536], [5.969, 0.016, 8.936], [3.685, 0.515, 3.159], [6.792, 11.213, 3.277], [10.177, 2.128, 7.03], [7.587, 8.638, 0.948], [0.113, 4.419, 6.274], [3.469, 0.949, 11.382], [5.971, 5.29, 12.35], [9.404, 12.494, 9.543], [11.128, 5.413, 9.537], [5.091, 10.952, 6.321], [3.315, 3.778, 5.33], [12.128, 11.789, 7.094], [3.875, 10.942, 0.218], [7.736, 6.88, 9.482], [0.375, 8.117, 11.458], [0.544, 1.756, 3.717], [6.628, 1.387, 1.813], [9.096, 5.421, 6.548], [1.891, 9.904, 8.019], [2.913, 3.935, 1.662]], "O": [[7.434, 11.394, 5.258], [9.805, 1.203, 5.1], [10.689, 10.403, 7.642], [3.955, 12.598, 9.784], [12.749, 9.122, 2.767], [8.37, 3.361, 6.943], [3.158, 3.624, 7.47], [4.615, 12.624, 1.174], [6.127, 5.17, 10.288], [11.061, 11.381, 1.348], [0.174, 2.66, 8.189], [3.701, 5.781, 2.457], [0.953, 11.745, 8.39], [0.287, 12.492, 3.868], [11.026, 3.881, 5.951], [10.444, 3.282, 9.178], [9.522, 9.481, 3.053], [7.64, 2.668, 3.081], [12.686, 6.126, 5.06], [7.523, 4.028, 12.853], [9.465, 7.709, 5.513], [5.101, 0.071, 6.755], [8.401, 9.953, 12.175], [12.305, 4.221, 10.967], [7.26, 7.0, 12.551], [2.715, 10.286, 1.801], [5.929, 0.199, 3.506], [0.428, 9.79, 6.547], [12.544, 9.808, 12.383], [1.196, 4.717, 0.516], [11.346, 4.739, 1.444], [9.915, 0.953, 11.033], [2.771, 1.753, 5.002], [4.724, 10.513, 4.306], [12.045, 1.873, 2.081], [7.784, 9.869, 9.259], [1.526, 3.907, 3.249], [1.859, 1.734, 10.348], [5.651, 9.365, 0.828], [4.675, 2.317, 2.545], [5.718, 1.976, 9.434], [11.465, 7.162, 11.276], [2.274, 12.327, 12.24], [11.48, 12.95, 8.828], [5.404, 3.555, 5.411], [9.017, 5.386, 10.363], [7.242, 6.167, 7.535], [9.637, 7.529, 8.561], [1.894, 1.361, 2.101], [0.216, 9.22, 9.667], [7.062, 7.526, 3.021], [8.232, 12.675, 2.359], [8.496, 5.297, 4.522], [8.363, 0.807, 8.281], [7.274, 12.395, 10.953], [0.09, 5.665, 8.002], [2.967, 11.061, 6.525]]}}, "run_times": ["melt and quench on the learned potential PET-MAD-S 1.6 (with VASP's single points, to correct its pressure), 6 runs (99 to 101 atoms): 10,273 to 15,673 s each on 4 vCPUs (AMD EPYC).", "r²SCAN+rVV10 relaxation in VASP, 6 runs (99 to 101 atoms): 1,500 to 3,778 s each on 16 vCPUs (AMD EPYC, Intel Xeon).", "r²SCAN response to a field in VASP, 4 runs (99 to 101 atoms): 2,740 to 3,778 s each on 16 vCPUs (AMD EPYC).", "r²SCAN+rVV10 force constants in VASP, 4 runs (99 to 101 atoms): 760 to 1,988 s each on 16 vCPUs (AMD EPYC, Intel Xeon).", "r²SCAN+rVV10 elastic constants in VASP, 6 runs (99 to 101 atoms): 1,433 to 3,085 s each on 16 vCPUs (AMD EPYC, Intel Xeon).", "HSE06 levels in VASP, 4 runs (99 to 101 atoms): 427 to 716 s each on 16 vCPUs (AMD EPYC).", "r²SCAN optical spectrum in VASP, 4 runs (99 to 101 atoms): 822 to 2,048 s each on 16 vCPUs (AMD EPYC, Intel Xeon)."]}